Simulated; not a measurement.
{"formula": "Rb8ZrMo6O24", "space_group": "C2/m", "property": "surface energy and band edges", "of": {"face": "(0 1 0)", "termination": "2 O, with Rb2O2 at 1.11 Å beneath it as cut"}, "method": {"name": "r²SCAN on a slab, with HSE06 for the band edges that are marked so", "program": "dft", "known_error": "In our tests on ten faces, ionisation energies were on average 0.4 eV off in HSE06 and 0.8 in r²SCAN, and up to 1.1 and 1.7 too low (MgO), and seven faces' affinities 0.3 and 0.4 eV off on average, and up to 0.9 and 1.2; the surface energy is untested."}, "notes": ["The band edges are the crystal's own, and leave out the face's states in the gap.", "The cut breaks 21.2 Rb–O (2.92 to 3.27 Å) bonds per nm², for the two new faces together.", "The slab is bare and stoichiometric. A learned potential (PET-OMat) chose its cut and starting positions, from which r²SCAN relaxed it, with its middle held. A reconstruction may have been missed.", "The remaining notes are on the crystal's structure and ground state.", "In a wide-gap oxide of Ti, V, Nb, Ta, Mo or W, the gap in r²SCAN is typically 0 to 15% below the measured edge of absorption, by our tests."], "values": {"surface_energy_J_per_m2": 0.26, "ionisation_energy_eV": 7.22, "electron_affinity_eV": 2.83, "ionisation_energy_hse06_eV": 8.01, "electron_affinity_hse06_eV": 2.54, "gap_at_face_eV": 4.08, "filled_surface_states_above_valence_top_eV": 0.3, "tensile_surface_stress_averaged_over_directions_N_per_m": -0.2, "outer_atoms_move_out_from_slab_middle_A": {"O": -0.12}}, "structure": {"cell": {"a": 9.975, "b": 18.898, "c": 7.962, "beta": 107.74}, "sites": [["Rb", "4g", 0, 0.3379, 0], ["Rb", "4i", 0.21, 0, 0.1547], ["Rb", "8j", 0.1899, 0.3258, 0.6052], ["Zr", "2c", 0, 0, 0.5], ["Mo", "4i", 0.3906, 0, 0.7098], ["Mo", "8j", 0.1005, 0.157, 0.7939], ["O", "4i", 0.219, 0, 0.535], ["O", "4i", 0.352, 0, 0.9086], ["O", "8j", 0.0087, 0.2311, 0.2685], ["O", "8j", 0.0089, 0.4254, 0.3044], ["O", "8j", 0.0075, 0.076, 0.6939], ["O", "8j", 0.1686, 0.1483, 0.0239], ["O", "8j", 0.2402, 0.1709, 0.7103]], "relaxed_in": "r²SCAN", "starting_structure": "a calculated one from the Materials Project", "slab": {"atoms": 117, "thickness_A": 28.3, "surface_cell": {"a": 7.96, "b": 9.98, "gamma": 107.7}}}, "ground_state": {"method": "r²SCAN", "program": "dft", "energy_above_hull_meV_per_atom": 0, "magnetic_order": "none"}, "run_times": {"this_property": ["The learned potential PET-OMat, first guess at the structure, which DFT may not use (39 atoms): 18 s on 4 vCPUs (AMD EPYC).", "The learned potential PET-OMat, screening and relaxations of candidate slabs, 4 runs: from 2.8 min (at most 128 atoms, 1 face) to 15 min (at most 128 atoms, 12 faces) on 16 vCPUs, summing to 30 min.", "r²SCAN relaxation in a fixed cell, 6 runs (cell with vacuum): from 29 s (78 atoms, 6 k-points, 8 steps) to 1.8 min (117 atoms, 4 k-points, 6 steps) on 16 vCPUs, summing to 6.5 min.", "r²SCAN single point, 11 runs: from 7 s (39 atoms, 3×3×3 k-mesh) to 70 s (117 atoms, 4 k-points, cell with vacuum) on 16 vCPUs, summing to 5.6 min.", "r²SCAN single point (39 atoms, 16 k-points): 45 s on 4 vCPUs (Intel Xeon).", "r²SCAN single point with band energies, 3 runs (117 atoms, cell with vacuum): from 68 s (9 k-points, bands at 17 k-points) to 81 s (4 k-points, bands at 14 k-points) on 16 vCPUs (AMD EPYC), summing to 3.8 min.", "r²SCAN single point with band energies, 2 runs (39 atoms, 12 k-points, bands at 1 k-point): 42 to 43 s each on 4 vCPUs (Intel Xeon).", "HSE06 single point with band energies (39 atoms, 12 k-points, bands at 2 k-points): 48 s on 32 vCPUs (Intel Xeon).", "HSE06 single point, 3 runs (78 atoms, 4 k-points, cell with vacuum): 94 s to 2.1 min each on 16 vCPUs (AMD EPYC), summing to 5.6 min.", "Together these used 14 vCPU-hours.", "These runs were for 3 cuts of its faces together."]}}